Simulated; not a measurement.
{"material": "amorphous Si₅₁B₃₂Ge₁₇ oxide", "nominal_atomic_percent": {"B": 11.27, "Ge": 5.99, "O": 64.79, "Si": 17.96}, "how_its_cells_were_made": "The learned potential PET-MAD-S 1.6 cooled 6 melts of about 100 atoms (starting temperature 4100 to 4500 K) at 110 to 120 K/ps, with its pressure corrected to DFT's, to 45% of their starting temperature, and then to 300 K in a few ps. VASP, in r²SCAN+rVV10 without spin, then relaxed each glass's atoms and volume at 0 K. Springs kept the hot anions from pairing. So fast a quench leaves more disorder than a real glass has, and the composition may really crystallise or unmix.", "caution": "Some of these results are doubtful; see the notes after them.", "cells": 6, "density": {"method": "The volume that VASP's r²SCAN+rVV10 gave after the learned potential's quench.", "known_error": "It was 4% from the measured density (root mean square) in 45 oxide glasses and dense films.", "caution": "Some of these results are doubtful; see the notes after them.", "g_per_cm3": 2.36, "notes_on_the_results": {"caution": ["In cell 5, 9.4% of the volume lies over 2.2 Å from any atom, where another cell of this glass has 3%. Such holes can put the density, the conductivity and the dielectric constants far under a dense film's."]}}, "thermal_conductivity": {"method": "Calculated by the harmonic theory of Allen and Feldman, in r²SCAN+rVV10 without spin, by our plane-wave PAW DFT code. That relaxed each cell's atoms again at its volume, to 0.003 eV/Å, and found its force constants by perturbation theory, at 500 eV and Γ. They were interpolated to 4×4×4 wavevectors, with the long-ranged forces of the Born charges. A mode's diffusivity sums its couplings to the others by the heat flux, and we gave that sum's delta function a Gaussian's standard deviation of 1.6 meV, which is four spacings of the lower half of the modes. The modes have Bose–Einstein statistics, and the structure is frozen at every temperature. Anharmonicity, the long free paths of sound waves, any electrons' heat and a film's interfaces are left out.", "known_error": "It usually reads low, and it failed its check on films. For about 55 bulk oxide glasses at room temperature, it gave a median 0.8 of the measured value, and 0.65 to 1.1 for eight in ten. About a quarter of those were measured as diffusivities, which we multiplied by our own heat capacities. For 19 oxide and nitride films the median was 0.8 too, but that range was 0.5 to 1.6, and it predicted the changes between one laboratory's films no better than assuming none. In–Zn and In–Ga–Zn oxides read 0.45 to 0.75, and no oxide of Hf or Zr could be checked. Other temperatures are nearly unchecked, and the cold values can be much lower still, as Si₃N₄'s was at 100 K.", "numerical_tests": "In tests on three to fourteen oxide cells each, other k-points, a higher cutoff or HSE06 moved the value at 300 K by under 2%. Twice the atoms moved Al₂O₃'s by 2%, and SiO₂'s by −1 ± 8%. VASP's force constants, with our own sum, agreed within 3% in two cells.", "at_300_k_w_per_m_k": 0.635, "its_standard_error_over_the_cells": 0.009, "by_cell_at_300_k_w_per_m_k": {"1": 0.647, "2": 0.654, "3": 0.653, "4": 0.599, "5": 0.63, "6": 0.627}, "thermal_diffusivity_at_300_k_mm2_per_s": 0.388, "by_temperature_w_per_m_k": {"100 K": 0.359, "150 K": 0.469, "200 K": 0.542, "250 K": 0.595, "300 K": 0.635, "400 K": 0.693, "500 K": 0.731, "600 K": 0.757}}, "minimum_thermal_conductivity": {"method": "Cahill and Pohl's formula, for comparison, with the speeds of sound from Voigt's averages of VASP's r²SCAN+rVV10 elastic constants. For those a learned potential proposed how the ions follow a strain.", "known_error": "For about 75 oxides and nitrides, the value at 300 K was a median 1.0 times the measured one, and 0.7 to 1.6 for eight in ten. Such cells' Young's moduli average about a fifth under the measured ones, so the speeds are probably a tenth low.", "longitudinal_and_transverse_speeds_km_per_s": [4.56, 2.68], "at_300_k_w_per_m_k": 0.84, "at_high_temperature_w_per_m_k": 0.92}, "thermodynamics": {"method": "Our harmonic sums over the same r²SCAN+rVV10 modes of our DFT code, at constant volume.", "known_error": "They weren't checked against measurements. They leave out anharmonicity, expansion, the glass transition and the configurational entropy.", "heat_capacity_j_per_g_k": {"100 K": 0.27, "150 K": 0.403, "200 K": 0.516, "250 K": 0.613, "300 K": 0.695, "400 K": 0.824, "500 K": 0.915, "600 K": 0.978}, "vibrational_entropy_at_300_k_j_per_k_and_mole_of_atoms": 15.0, "zero_point_energy_mev_per_atom": 108.0}, "vibrations": {"method": "Our sums over the same harmonic r²SCAN+rVV10 modes and Allen–Feldman diffusivities of our DFT code, with the cells pooled. A participation ratio is 1 where all atoms share a mode's energy equally.", "known_error": "They weren't checked against measurements. In four cells of various glasses, VASP's wavenumbers agreed within about 5 cm⁻¹ (root mean square). So small a cell describes the lowest band poorly, and overstates a localised mode's participation ratio.", "columns": ["per cent of the modes", "their mean diffusivity in mm²/s", "per cent of the conductivity at 300 K", "their mean participation ratio at Γ", "per cent of the infrared intensity at Γ, by the Born charges of every cell"], "by_wavenumber_per_cm": {"0 to 100": [8.1, 0.725, 25.6, 0.42, 0.0], "100 to 200": [11.7, 0.577, 28.6, 0.43, 0.3], "200 to 300": [11.5, 0.429, 19.4, 0.41, 1.6], "300 to 400": [11.0, 0.286, 11.0, 0.41, 3.0], "400 to 500": [9.1, 0.219, 6.1, 0.36, 5.5], "500 to 600": [5.6, 0.175, 2.5, 0.3, 2.8], "600 to 700": [8.2, 0.151, 2.6, 0.22, 4.1], "700 to 800": [6.0, 0.167, 1.7, 0.25, 3.5], "800 to 900": [4.7, 0.074, 0.5, 0.13, 4.6], "900 to 1000": [4.7, 0.073, 0.3, 0.12, 9.7], "1000 to 1100": [5.9, 0.144, 0.6, 0.13, 20.5], "1100 to 1200": [5.5, 0.197, 0.6, 0.15, 14.6], "1200 to 1300": [1.9, 0.082, 0.1, 0.07, 5.4], "1300 to 1400": [3.6, 0.236, 0.2, 0.1, 17.0], "1400 to 1500": [2.3, 0.214, 0.1, 0.07, 6.6], "1500 to 1600": [0.1, 0.308, 0.0, null, 0.0], "1600 to 1700": [0.1, 0.026, 0.0, 0.02, 0.2], "2000 to 2100": [0.1, 0.006, 0.0, 0.02, 0.4]}}, "dielectric_response": {"method": "Perturbation theory in r²SCAN+rVV10 by our DFT code, on a shifted 2×2×2 mesh, with the ions' part from the harmonic modes at Γ. One soft mode can dominate that part in a cell, so these are medians over every cell.", "known_error": "These weren't themselves checked against measurements. In 356 oxide cells both constants were a median 2% above those of a method in VASP, whose static constant erred by about 25% against measured oxides. That one was 1.6 to 1.8 times too high for five of nine films with much La or Zr, and only 0.4 to 0.6 of the four highest measured constants, those of Nb₂O₅, SrTa₂O₆, LaLuO₃ and a bismuth borate.", "electronic_dielectric_constant": 2.18, "static_dielectric_constant": 3.82, "mean_born_charges_e": {"B": 2.17, "Ge": 3.17, "O": -1.57, "Si": 3.23}}, "notes_on_the_results": {"caution": ["In these cells, as last relaxed in r²SCAN+rVV10 by our DFT code, boron has only two neighbours within 2 Å at 2 of 68 sites. The learned potential's fast quench often leaves such atoms, which a real glass needn't have. In r²SCAN+rVV10, cells with them typically have a harmonic mode at 1,800 to 2,100 cm⁻¹, which cells without them lack."]}, "run_times": ["r²SCAN+rVV10 relaxation, perturbation theory with a field and Allen–Feldman sums in our DFT code, 6 runs (97 to 102 atoms): 411 to 584 s each on 16 vCPUs (AMD EPYC)."]}